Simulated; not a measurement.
{"formula": "Cu7Si2", "space_group": "P-3m1", "property": "orbital make-up of the electronic states", "method": {"name": "r²SCAN, with Löwdin's projections of the states", "program": "our DFT code", "known_error": "In our tests on 61 crystals, our DFT code and VASP agreed within 0.05 eV on a centre and 1 point on a share nine times in ten, but another choice of orbitals often changes a share by 10 to 60% of itself, and typically moves a centre by 0.1 eV, or by 0.3 for an early metal's d and 0.7 for a metal's p."}, "notes": ["Our DFT code projects the states on free atoms' orbitals, made orthogonal by Löwdin's method, and our own script averages over energy, so counts and shares are approximate.", "A shell's centre is the mean energy of the middle 80% of its filled states, over all its element's atoms, and its marks are the means around their 10% and 90% points. Its count includes its share of the bonds, so a formally empty shell has one too.", "Energies are from the Fermi level, and states are counted down to −12 eV, or −17 for Si 3p. A shell may have gaps between its marks, so its centre is a mean and needn't be a level. Weight in a distant band can pull a mark far out, and the centre too.", "Densities of states are of both spins, and are converged to about 5%, except beside narrow peaks and in dips. Those at the Fermi level are averaged over about 0.1 eV, so beside a steep edge they take in its tail.", "The rest of the states lies in shells that aren't named, such as most elements' outer s, or in no orbital, as between the atoms. Most metals' empty p shells aren't projected on, so their neighbours' counts and shares take in part of that weight."], "values": {"filled_shells": {"Cu 3d": {"electrons_per_atom": 9.8, "centre_eV": -3.68, "lower_mark_eV": -5.3, "upper_mark_eV": -2.4}, "Si 3p": {"electrons_per_atom": 3.5, "centre_eV": -4.64, "lower_mark_eV": -7.6, "upper_mark_eV": -0.8}}, "states_at_the_fermi_level_per_eV_per_atom": 0.24, "mean_states_per_eV_per_atom_in_ranges_from_the_fermi_level": {"−1.5 to 0 eV": 0.32, "−0.3 to 0 eV": 0.25, "0 to 0.3 eV": 0.23, "0 to 1.5 eV": 0.18}, "shares_at_the_fermi_level_percent": {"Si 3p": 37, "Cu 3d": 29, "the rest": 33}, "states_at_the_fermi_level_per_eV_per_atom_of_its_element": {"Cu 3d": 0.089, "Si 3p": 0.4}}, "structure": {"cell": {"a": 4.033, "c": 7.442}, "sites": [["Cu", "1a", 0, 0, 0], ["Cu", "2c", 0, 0, 0.3296], ["Cu", "2d", "1/3", "2/3", 0.1172], ["Cu", "2d", "1/3", "2/3", 0.4562], ["Si", "2d", "1/3", "2/3", 0.7785]], "relaxed_in": "r²SCAN", "starting_structure": "a calculated one from the Alexandria database"}, "ground_state": {"method": "r²SCAN", "program": "our DFT code", "energy_above_hull_meV_per_atom": 57, "magnetic_order": "none"}, "notes_on_the_results": {"notes": ["Within 1.5 eV of the Fermi level the density of states, per eV and atom and averaged over about 0.1 eV, is highest (0.45) at the lower end of that range. Within 1.5 eV of the Fermi level it is lowest (0.14) at +1.15 eV."]}, "run_times": {"this_property": ["Our DFT code, r²SCAN single point with density of states (9 atoms, 500 k-points, 3,249-point k-mesh for the density of states): 19 s on 16 vCPUs (AMD EPYC)."]}}